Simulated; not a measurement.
{"formula": "RuIr2Cu", "space_group": "P4/mmm", "property": "Mössbauer parameters", "of": {"nucleus": "193Ir"}, "method": {"name": "r²SCAN", "program": "dft", "known_error": "These runs use's own PAW data, which differ from the ground state's."}, "notes": ["Spin–orbit coupling is left out, which can move the gradients at and beside Ir. In our tests it moved some heavy elements' by next to nothing, and Bi's in Bi₂Se₃ by over half."], "structure": {"cell": {"a": 2.706, "c": 7.335}, "sites": [["Ru", "1a", 0, 0, 0], ["Ir", "2h", 0.5, 0.5, 0.2511], ["Cu", "1b", 0, 0, 0.5]], "relaxed_in": "r²SCAN", "starting_structure": "a calculated one from the Alexandria database"}, "values": {"sites": {"Ir": {"isomer_shift_mm_per_s": 0.44, "quadrupole_splitting_mm_per_s": 1.55, "Vzz_1e21_V_per_m2": 10.1, "asymmetry": 0, "Vzz_axis": "along c"}}}, "ground_state": {"method": "r²SCAN", "program": "dft", "energy_above_hull_meV_per_atom": 69, "magnetic_order": "none"}, "notes_on_the_results": {"notes": ["The parameters are for atoms at rest. Velocities are for the γ ray of 73 keV. The splitting has the sign of eQVzz, for the ground level's tabulated quadrupole moment Q of +751 mb (Stone, IAEA, INDC(NDS)-0833, 2021).", "By Löwdin's projections in the DFT code, Ir's d orbitals hold 7.95 electrons, and dxy + dx²−y² − (dxz + dyz)/2 − dz² is −0.06, with z along the axis of Vzz. These counts move charge from anions to cations, so they compare only between sites with like neighbours, and to about 0.03 electron. A positive imbalance makes Vzz more positive, but uneven p orbitals, which aren't counted, often outweigh it.", "The isomer shift is against Ir metal, from the density at the nucleus by a straight line that is fitted to the measured shifts of 7 sites. So few sites make the known error itself unsure, and five of them are complex ions, which we calculated in salts of our own choice."]}, "run_times": {"this_property": ["r²SCAN single point with electric field gradients (4 atoms, 18,502 k-points): 2.9 min on 4 vCPUs (Intel Xeon).", "r²SCAN single point with electric field gradients on a coarser k-mesh as a check (4 atoms, 7,056 k-points): 28 s on 4 vCPUs (Intel Xeon).", "r²SCAN single point (4 atoms, 3,888 k-points): 28 s on 4 vCPUs (AMD EPYC).", "Together these used 15 vCPU-minutes."]}}